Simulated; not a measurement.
{"formula": "CrS2", "space_group": "R3m", "property": "spontaneous polarisation and its reversal", "method": {"name": "r²SCAN+rVV10, with a search for a non-polar structure from which the Berry phase could be followed, at 0 K", "program": "The DFT code, with our own scripts for that search", "known_error": "The error of these figures isn't known, since our tests against measurement counted no such run."}, "notes": ["The remaining notes are on the crystal's structure and ground state.", "Without a U, the gap in r²SCAN+rVV10 of a compound with moments on an open d shell can be several times too narrow.", "r²SCAN+rVV10 can choose the wrong magnetic order, or give one to a crystal that really has none."], "caution": "Some of these results are doubtful; see the notes after them.", "values": {"spontaneous_polarisation_μC_per_cm2": null, "switching_barrier_upper_bound_meV_per_atom": null, "polar_well_depth_upper_bound_meV_per_atom": null, "ideal_switching_field_upper_bound_MV_per_cm": null}, "structure": {"cell": {"a": 3.111, "c": 18.145}, "sites": [["Cr", "3a", 0, 0, 0], ["S", "3a", 0, 0, 0.2533], ["S", "3a", 0, 0, 0.4134]], "relaxed_in": "r²SCAN+rVV10", "starting_structure": "a calculated one from the Alexandria database"}, "ground_state": {"method": "r²SCAN+rVV10", "program": "dft", "energy_above_hull_meV_per_atom": 177, "magnetic_order": "antiferromagnetic"}, "notes_on_the_results": {"notes": ["No polarisation or barrier is given. The reference is a non-polar structure halfway to the reversed crystal, but it came out with no gap, or one under 0.15 eV, which in a magnet may be a failing of the calculation. Each atom is taken straight to a nearby place of its kind in the reversed copy, so routes on which a group turns far, and most on which layers slide, aren't tried.", "Relaxed with its symmetry held, the reference has space group P2/c, and came out 33.5 meV per atom below the crystal.", "With its own axes and origin, it has a = 5.574 Å, b = 3.255 Å, c = 5.684 Å and beta = 90.39°, with Cr at 2e (0, 0.2253, 0.25) and S at 4g (0.2493, 0.2625, 0.9206).", "Another reference, in space group C2/c, lies 27.7 meV per atom below the crystal, so the crystal is at best metastable. It gives no polarisation, since it came out with no gap, or one under 0.15 eV, which in a magnet may be a failing of the calculation.", "Another reference, in space group P2/c, lies 378 meV per atom above the crystal. It gives no polarisation, since it came out with no gap, or one under 0.15 eV, which in a magnet may be a failing of the calculation.", "The calculations for the lowest reference didn't settle, so no depth is given for the polar well.", "The reference lies below the crystal, so the crystal is at best metastable.", "The remaining notes are on the crystal's structure and ground state.", "Another structure of this formula, one from the Materials Project in space group P-3m1, lies 56 meV per atom below the crystal.", "A non-collinear magnetic order, of which none was calculated, is likely to be lower.", "In its magnetic order, a distortion strains the crystal by up to 0.4%, which is averaged out in the structure that is given."]}, "run_times": {"this_property": ["r²SCAN+rVV10 relaxation, 9 runs (12 atoms, spin-polarised): from 16 s (192 k-points, 7 steps) to 37 s (96 k-points, 13 steps) on 16 vCPUs (AMD EPYC), summing to 4.0 min.", "r²SCAN+rVV10 single point with band energies, 3 runs (12 atoms, 480 k-points, spin-polarised): from 23 s (bands at 60 k-points) to 44 s (bands at 555 k-points) on 16 vCPUs (AMD EPYC), summing to 93 s.", "Together these used 88 vCPU-minutes."]}}